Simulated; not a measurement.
{"formula": "Sc2ZrSn", "space_group": "P4/mmm", "property": "relaxed structure and formation energy", "method": {"name": "r²SCAN", "program": "dft", "known_error": "On alloys and other crystals with few anions or none in our tests, it missed measured formation enthalpies by 0.05 eV per atom and volumes by 1.5% on average. Its competing phases and elements may have used any of our builds. Put on one zero, their energies agreed within 0.13 meV per atom in nine of ten, but about one magnetic run in fifty ended in another state."}, "notes": ["A learned potential took the relaxation's first steps, and DFT finished it. No distortion of lower symmetry was looked for, except any that an order of spins or orbitals brings, so the crystal may be unstable against one.", "The values with spin–orbit coupling rest on a further run, with no atom moved and the spins started along c. All the others leave it out.", "The hull is built from a list of measured and predicted phases of these elements, in the same method. Most of those were relaxed by a learned potential and then loosely by DFT, which in a few left the potential's cell as it was.", "In our tests the cohesive energies of 22 transition metals missed by 0.4 eV per atom on average, and a compound carries its elements' errors in proportion.", "The states at the Fermi level are averaged over about 0.1 eV.", "The formation energy is relative to hcp Sc (ferromagnetic in r²SCAN, unlike the real metal; the moments lower that metal by about 40 meV per Sc atom), ω-Zr (lower in r²SCAN than its usual form) and grey Sn.", "Our list of phases has no other structure of this formula, so none was compared.", "r²SCAN puts grey tin, the reference for Sn, about 0.1 eV per atom too far below white tin, the metal (against the real difference in Mehl et al., arXiv:2010.07168). So a metal's formation energy can be about 0.1 eV too high for each Sn atom, as our fit to measured intermetallics also finds, with a wide scatter. That changes its energy above the hull only where elemental Sn is a competing phase.", "r²SCAN can give a metal moments that are too large, or that the real one lacks, and can choose the wrong order."], "structure": {"cell": {"a": 4.513, "c": 4.471}, "sites": [["Sc", "2e", 0, 0.5, 0.5], ["Zr", "1a", 0, 0, 0], ["Sn", "1c", 0.5, 0.5, 0]], "relaxed_in": "r²SCAN", "before_relaxation": {"source": "a calculated one from the Alexandria database", "space_group": "P4/mmm", "cell": {"a": 4.498, "c": 4.431}, "sites": [["Sc", "2e", 0, 0.5, 0.5], ["Zr", "1a", 0, 0, 0], ["Sn", "1c", 0.5, 0.5, 0]]}}, "values": {"formation_energy_eV_per_atom": -0.422, "energy_above_hull_meV_per_atom": 86, "cohesive_energy_eV_per_atom": 4.67, "band_gap_eV": 0.0, "states_at_fermi_level_per_eV_per_atom": 0.85, "unenhanced_sommerfeld_coefficient_mJ_per_K2_per_mol_of_atoms": 2.0, "density_g_per_cm3": 5.47, "volume_Å3_per_atom": 22.77, "magnetic_order": "ferromagnetic", "kind_of_order_is_decided_in_this_method": true, "net_moment_μB_per_formula_unit": 2.34, "formation_energy_with_spin_orbit_eV_per_atom": -0.423, "band_gap_with_spin_orbit_eV": 0.0, "states_at_fermi_level_with_spin_orbit_per_eV_per_atom": 0.87, "dimensions_of_bonding": 3, "is_polar": false, "nearest_neighbours_Å": {"Sc–Sn": 3.18, "Sc–Zr": 3.18}, "neighbours": {"Sc": "4 Zr at 3.18 Å, 4 Sn at 3.18 Å and 4 Sc at 3.19 Å [cuboctahedron]", "Zr": "8 Sc at 3.18 Å and 4 Sn at 3.19 Å [cuboctahedron]", "Sn": "8 Sc at 3.18 Å and 4 Zr at 3.19 Å [cuboctahedron]"}, "lowest_mixture_of_other_formulas": [{"formula": "Sc5Sn3", "space_group": "P6_3/mcm", "share_of_atoms": 0.562, "formation_energy_eV_per_atom": -0.753, "structure_is_from": "the Materials Project"}, {"formula": "ScZr8", "space_group": "P6/mmm", "share_of_atoms": 0.281, "formation_energy_eV_per_atom": -0.02, "structure_is_by_analogy": true}, {"formula": "Sc3Sn", "space_group": "P6_3/mmc", "share_of_atoms": 0.156, "formation_energy_eV_per_atom": -0.509, "structure_is_from": "the Materials Project"}], "energy_above_that_mixture_meV_per_atom": 86}, "run_times": {"relaxation_and_ground_state": ["The learned potential PET-MAD, first guess at the structure, which DFT may not use (4 atoms): 12 s on 4 vCPUs (AMD EPYC).", "r²SCAN single point, 10 runs: from 6 s (4 atoms, 432 k-points, light settings) to 37 s (8 atoms, 216 k-points, spin-polarised, light settings) on 4 vCPUs (Intel Xeon), summing to 3.0 min.", "r²SCAN single point, 2 runs (8 atoms, spin-polarised): 9 s (6×6×6 k-mesh, light settings) and 18 s (1,152 k-points) on 16 vCPUs (AMD EPYC).", "r²SCAN relaxation (4 atoms, 384 k-points, spin-polarised, 5 steps): 24 s on 4 vCPUs (Intel Xeon).", "r²SCAN relaxation, 2 runs (spin-polarised, 5 steps): 10 s (8 atoms, 192 k-points) and 20 s (4 atoms, 2,304 k-points) on 16 vCPUs (AMD EPYC).", "r²SCAN single point with band energies (4 atoms, 2,304 k-points, bands at 224 k-points, spin-polarised): 15 s on 16 vCPUs (AMD EPYC).", "r²SCAN single point with density of states (4 atoms, 1,458 k-points, spin-polarised): 30 s on 4 vCPUs (Intel Xeon).", "r²SCAN+SOC single point with density of states (4 atoms, 1,458 k-points): 14 s on 16 vCPUs (AMD EPYC).", "Together these used 39 vCPU-minutes."]}}